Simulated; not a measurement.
{"formula": "Mn2CrTe6", "space_group": "P-31m", "property": "orbital make-up of the electronic states", "method": {"name": "r²SCAN+rVV10, with Löwdin's projections of the states", "program": "our DFT code", "known_error": "In our tests on 61 crystals, our DFT code and VASP agreed within 0.05 eV on a centre and 1 point on a share nine times in ten, but another choice of orbitals often changes a share by 10 to 60% of itself, and typically moves a centre by 0.1 eV, or by 0.3 for an early metal's d and 0.7 for a metal's p."}, "notes": ["Our DFT code projects the states on free atoms' orbitals, made orthogonal by Löwdin's method, and our own script averages over energy, so counts and shares are approximate.", "A shell's centre is the mean energy of the middle 80% of its filled states, over all its element's atoms, and its marks are the means around their 10% and 90% points. Its count includes its share of the bonds, so a formally empty shell has one too.", "Energies are from the Fermi level, and states are counted down to −12 eV, or −17 for Cr 3d, Te 5s and Te 5p. A shell may have gaps between its marks, so its centre is a mean and needn't be a level. Weight in a distant band can pull a mark far out, and the centre too.", "Densities of states are of both spins, and are converged to about 5%, except beside narrow peaks and in dips. Those at the Fermi level are averaged over about 0.1 eV, so beside a steep edge they take in its tail.", "The rest of the states lies in shells that aren't named, such as most elements' outer s, or in no orbital, as between the atoms. Most metals' empty p shells aren't projected on, so their neighbours' counts and shares take in part of that weight.", "These states are calculated without spin–orbit coupling, which would split Te 5p.", "The remaining notes are on the crystal's structure and ground state.", "r²SCAN+rVV10 can give a metal moments that are too large, or that the real one lacks, and can choose the wrong order."], "caution": "The crystal's structure or ground state is in some doubt; see the notes after the results.", "values": {"filled_shells": {"Mn 3d": {"electrons_per_atom": 5.5, "centre_eV": -3.47, "lower_mark_eV": -4.7, "upper_mark_eV": -1.9}, "Cr 3d": {"electrons_per_atom": 4.9, "centre_eV": -2.13, "lower_mark_eV": -4.3, "upper_mark_eV": -1.0}, "Te 5s": {"electrons_per_atom": 1.9, "centre_eV": -11.26, "lower_mark_eV": -12.3, "upper_mark_eV": -8.2}, "Te 5p": {"electrons_per_atom": 4.4, "centre_eV": -2.87, "lower_mark_eV": -4.9, "upper_mark_eV": -0.9}}, "states_at_the_fermi_level_per_eV_per_atom": 0.26, "mean_states_per_eV_per_atom_in_ranges_from_the_fermi_level": {"−1.5 to 0 eV": 0.58, "−0.3 to 0 eV": 0.3, "0 to 0.3 eV": 0.21, "0 to 1.5 eV": 0.58}, "shares_at_the_fermi_level_percent": {"Te 5p": 84, "Mn 3d": 7, "Cr 3d": 4, "Te 5s": 1, "the rest": 4}, "states_at_the_fermi_level_per_eV_per_atom_of_its_element": {"Mn 3d": 0.082, "Cr 3d": 0.1, "Te 5s": 0.004, "Te 5p": 0.33}}, "structure": {"cell": {"a": 6.803, "c": 5.932}, "sites": [["Mn", "2c", "1/3", "2/3", 0], ["Cr", "1a", 0, 0, 0], ["Te", "6k", 0.3347, 0, 0.2484]], "relaxed_in": "r²SCAN+rVV10", "starting_structure": "a calculated one from the Alexandria database"}, "ground_state": {"method": "r²SCAN+rVV10", "program": "our DFT code", "energy_above_hull_meV_per_atom": 0, "magnetic_order": "antiferromagnetic", "kind_of_order_is_decided_in_this_method": false}, "notes_on_the_results": {"notes": ["Within 1.5 eV of the Fermi level the density of states, per eV and atom and averaged over about 0.1 eV, is highest (0.93) at −1.45 eV. Within 1.5 eV of the Fermi level it is lowest (0.18) at +0.25 eV.", "The remaining notes are on the crystal's structure and ground state.", "The magnetic order is undecided, since the lowest states are too close to rank with confidence."]}, "run_times": {"this_property": ["Our DFT code, r²SCAN+rVV10 single point with density of states (18 atoms, 108 k-points, 726-point k-mesh for the density of states, spin-polarised): 72 s on 16 vCPUs (AMD EPYC)."]}}